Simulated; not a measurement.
{"formula": "Y2S3", "space_group": "P2_1/m", "property": "relaxed structure and ground state", "method": {"name": "BLYP", "program": "dft", "in_general": "The crystal is relaxed with density functional theory in a plane-wave PAW code, using BLYP, a GGA functional, with spin. DFT starts from a learned potential's guess (PET-MAD or PET-OMat) where that lies near the starting structure, and from the starting structure too where the guess goes far. A few collinear magnetic orders are tried wherever a moment survives, and the relaxation keeps the starting symmetry unless such an order lowers it. All this is at 0 K, for perfectly ordered crystals, without zero-point energy, spin–orbit coupling, a Hubbard U or long-range dispersion forces."}, "values": {"volume_Å3_per_atom": 25.19, "density_g_per_cm3": 3.61, "formation_energy_eV_per_atom": -2.21, "band_gap_eV": 1.69, "least_direct_gap_eV": 1.69, "magnetic_order": "none"}, "structure": {"cell": {"a": 10.327, "b": 4.106, "c": 18.021, "beta": 98.58}, "sites": [["Y", "2e", 0.0099, 0.25, 0.0994], ["Y", "2e", 0.3123, 0.25, 0.4809], ["Y", "2e", 0.3132, 0.25, 0.7796], ["Y", "2e", 0.3759, 0.25, 0.0705], ["Y", "2e", 0.6721, 0.25, 0.7176], ["Y", "2e", 0.9518, 0.25, 0.3859], ["S", "2e", 0.133, 0.25, 0.9704], ["S", "2e", 0.1829, 0.25, 0.3211], ["S", "2e", 0.2276, 0.25, 0.6287], ["S", "2e", 0.4506, 0.25, 0.9247], ["S", "2e", 0.4908, 0.25, 0.2316], ["S", "2e", 0.5502, 0.25, 0.5754], ["S", "2e", 0.7933, 0.25, 0.8665], ["S", "2e", 0.8592, 0.25, 0.2157], ["S", "2e", 0.8827, 0.25, 0.5309]], "relaxed_in": "BLYP", "starting_structure": "a measured one from the Crystallography Open Database", "before_relaxation": {"space_group": "P2_1/m", "cell": {"a": 10.174, "b": 4.011, "c": 17.523, "beta": 98.6}, "sites": [["Y", "2e", 0.0132, 0.25, 0.102], ["Y", "2e", 0.3111, 0.25, 0.4797], ["Y", "2e", 0.3131, 0.25, 0.7798], ["Y", "2e", 0.375, 0.25, 0.0699], ["Y", "2e", 0.6711, 0.25, 0.719], ["Y", "2e", 0.9507, 0.25, 0.3847], ["S", "2e", 0.1337, 0.25, 0.9683], ["S", "2e", 0.1794, 0.25, 0.3155], ["S", "2e", 0.2326, 0.25, 0.6269], ["S", "2e", 0.4486, 0.25, 0.9243], ["S", "2e", 0.4923, 0.25, 0.232], ["S", "2e", 0.5495, 0.25, 0.5758], ["S", "2e", 0.7891, 0.25, 0.8698], ["S", "2e", 0.8629, 0.25, 0.2183], ["S", "2e", 0.8847, 0.25, 0.5333]]}}, "measured": ["Measured at 293 K: a = 10.174 Å, b = 4.011 Å, c = 17.523 Å and β = 98.60° (European Journal of Solid State and Inorganic Chemistry 29, 1015, 1992; COD 4030479). The relaxed volume is 6.9% larger. In the measured cell, the relaxed fractional coordinates put every atom within 0.10 Å of its measured place."], "notes_on_the_results": {"notes": ["Relaxed Y₂S₃: space group P2_1/m, 30 atoms in the primitive cell, 25.19 Å³ per atom, 3.61 g/cm³", "Neighbours: Y1 and Y3 have 6 S at 2.72 to 2.91 Å [YS₆ octahedron, angles 78 to 107°]. Y2 and Y6 have 7 S at 2.75 to 3.07 Å. Y4 has 7 S at 2.72 to 3.03 Å. Y5 has 6 S at 2.68 to 2.89 Å [YS₆ octahedron, angles 84 to 99°]. S1, S2 and S3 have 4 Y at 2.69 to 2.99 Å. S4 and S6 have 4 Y at 2.68 to 2.85 Å. S5 and S7 have 5 Y at 2.79 to 3.03 Å. S8 has 4 Y (2 at 2.73, 1 at 2.79 and 1 at 3.07 Å). S9 has 5 Y (1 at 2.81, 2 at 2.86 and 2 at 2.94 Å). The shortest Y–Y distance is 3.86 Å.", "Formation energy: −2.210 eV per atom, from hcp Y (space group P6_3/mmc) and orthorhombic S₈ (space group Fddd).", "Magnetism: no moments survive from a start with parallel spins.", "Band gap (BLYP): 1.69 eV, direct, at Γ."]}, "run_times": {"this_calculation": ["BLYP single point (30 atoms, 16 k-points, spin-polarised): 2.0 min on 4 vCPUs (Intel Xeon).", "BLYP single point (30 atoms, 60 k-points): 22 s on 16 vCPUs (Intel Xeon).", "BLYP relaxation (30 atoms, 16 k-points, 6 steps): 15 s on 16 vCPUs (AMD EPYC).", "BLYP single point with band energies (30 atoms, 12 k-points, bands at 52 k-points): 13 s on 16 vCPUs (AMD EPYC).", "BLYP single point with band energies (30 atoms, 12 k-points, bands at 5 k-points): 39 s on 4 vCPUs (Intel Xeon).", "Together these used 24 vCPU-minutes."]}}